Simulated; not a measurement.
{"formula": "MgPt5Si", "space_group": "P4/mmm", "property": "plasma frequency and Fermi velocity", "method": {"name": "r²SCAN", "program": "The DFT code and BoltzTraP2 26.3.1", "known_error": "In our tests on 28 metals, its plasma frequencies missed the measured ones by 13% in the median and were mostly too high, most of all in the magnets Fe and FeSn, at 1.7 and 2.6 times the measured."}, "notes": ["BoltzTraP2 interpolated the bands from 2907 irreducible k-points. The sums over the Fermi surface are at 300 K, without spin–orbit coupling. The plasma frequency is Drude's, unscreened. All electrons are taken to have one mean free path λ, which isn't calculated. Correlations that make electrons heavier are left out."], "values": {"plasma_frequency_eV": 5.32, "rms_fermi_velocity_1e5_m_per_s": 5.31, "resistivity_times_mean_free_path_1e-16_ohm_m2": 10.3, "lowest_plasma_frequency_eV": 5.22, "highest_plasma_frequency_eV": 5.37, "resistivity_times_mean_free_path_along_best_axis_1e-16_ohm_m2": 10.1, "resistivity_times_mean_free_path_along_worst_axis_1e-16_ohm_m2": 10.5}, "structure": {"cell": {"a": 3.912, "c": 7.03}, "sites": [["Mg", "1a", 0, 0, 0], ["Pt", "1c", 0.5, 0.5, 0], ["Pt", "4i", 0, 0.5, 0.2914], ["Si", "1d", 0.5, 0.5, 0.5]], "relaxed_in": "r²SCAN", "starting_structure": "a calculated one, made by putting other elements into a structure from the Materials Project or the Crystallography Open Database and relaxing it with the learned potential PET-OMat"}, "ground_state": {"method": "r²SCAN", "program": "dft", "energy_above_hull_meV_per_atom": 11, "magnetic_order": "none"}, "notes_on_the_results": {"notes": ["The plasma frequency is 5.37 eV in the ab plane and 5.22 along c, with a root mean square of 5.32. On their own k-mesh, these sums have 0.59 states per eV and atom at the Fermi level.", "The resistivity times λ is 10.5 × 10⁻¹⁶ Ω m² in the ab plane and 10.1 along c, with a harmonic mean of 10.3."]}, "run_times": {"this_property": ["r²SCAN single point with band energies, 2 runs (7 atoms, 392 k-points): 13 s (bands at 75 k-points) and 14 s (bands at 192 k-points) on 4 vCPUs (AMD EPYC).", "r²SCAN single point with band energies, 8 runs (7 atoms, 392 k-points): from 9 s (bands at 320 k-points) to 18 s (bands at 1,454 k-points) on 16 vCPUs (AMD EPYC), summing to 97 s.", "BoltzTraP2, band interpolation and Boltzmann transport, 5 runs (7 atoms, 6 bands): from 11 s (75 irreducible k-points) to 97 s (2,907 irreducible k-points) on 4 vCPUs (AMD EPYC), summing to 2.7 min.", "Together these used 38 vCPU-minutes."]}}